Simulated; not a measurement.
{"formula": "Sc4Pd3Zn", "space_group": "P4/mmm", "property": "surface energy and work function", "of": {"face": "(1 0 0)", "terminations": ["4 Sc, with Pd3Zn at 1.67 Å beneath it as cut", "Pd3Zn, with 4 Sc at 1.67 Å beneath it as cut"]}, "method": {"name": "r²SCAN on a slab", "program": "dft", "known_error": "In our r²SCAN tests, work functions were 0.2 eV too low on average and up to 0.7 (37 faces of 16 crystals), and five elements' mean surface energies within 21% of measurement; compounds' are untested."}, "notes": ["The surface stress is rough: in our test on one face of a metal, it went from 0.8 to 1.9 N/m with the mesh and the thickness.", "The slab's two sides differ, so its energy and stress are their means, and any pair of numbers is in the order of the terminations.", "The slab is bare and stoichiometric. A learned potential (PET-OMat) chose its cut and starting positions, from which r²SCAN relaxed it, with its middle held. A reconstruction may have been missed, and no other thickness was tried."], "values": {"mean_surface_energy_J_per_m2": 1.68, "work_function_eV": [3.54, 4.33], "mean_tensile_surface_stress_averaged_over_directions_N_per_m": 1.0, "outer_atoms_move_out_from_slab_middle_A": [{"Sc": {"least": -0.13, "greatest": -0.02}}, {"Pd": -0.22, "Zn": 0.03}]}, "structure": {"cell": {"a": 3.334, "c": 12.938}, "sites": [["Sc", "2g", 0, 0, 0.1242], ["Sc", "2g", 0, 0, 0.3728], ["Pd", "1c", 0.5, 0.5, 0], ["Pd", "2h", 0.5, 0.5, 0.2488], ["Zn", "1d", 0.5, 0.5, 0.5]], "relaxed_in": "r²SCAN", "starting_structure": "a calculated one from the Alexandria database", "slab": {"atoms": 32, "thickness_A": 13.3, "surface_cell": {"a": 3.33, "b": 12.94, "gamma": 90.0}}}, "ground_state": {"method": "r²SCAN", "program": "dft", "energy_above_hull_meV_per_atom": 1, "magnetic_order": "none"}, "notes_on_the_results": {"notes": ["The cut breaks 27.8 Sc–Pd (2.85 to 2.86 Å), 9.3 Sc–Sc (3.33 Å), 9.3 Sc–Zn (2.88 Å), 7.0 Pd–Pd (3.33 Å) and 2.3 Zn–Zn (3.33 Å) bonds per nm², for the two new faces together.", "Another cut of this face gives 1.77 J/m², as the mean of its two sides."]}, "run_times": {"this_property": ["The learned potential PET-OMat, first guess at the structure, which DFT may not use (8 atoms): 13 s on 4 vCPUs (AMD EPYC).", "The learned potential PET-OMat, screening and relaxations of candidate slabs, 3 runs (at most 112 atoms): from 29 s (1 face) to 4.2 min (15 faces) on 16 vCPUs (AMD EPYC), summing to 5.5 min.", "r²SCAN relaxation in a fixed cell, 3 runs (cell with vacuum): from 56 s (40 atoms, 22 k-points, 4 steps) to 98 s (32 atoms, 33 k-points, 4 steps) on 16 vCPUs (Intel Xeon), summing to 3.5 min.", "r²SCAN relaxation in a fixed cell, 2 runs (8 atoms, 121 k-points, cell with vacuum, 4 steps): 48 to 49 s each on 4 vCPUs (Intel Xeon).", "r²SCAN single point, 4 runs: from 87 s (8 atoms, 1,428 k-points) to 2.4 min (32 atoms, 85 k-points, cell with vacuum) on 16 vCPUs (Intel Xeon), summing to 7.8 min.", "r²SCAN single point, 4 runs (8 atoms): from 61 s (289 k-points, cell with vacuum) to 1.9 min (1,700 k-points) on 4 vCPUs (Intel Xeon), summing to 5.2 min.", "Together these used 5.0 vCPU-hours.", "These runs were for 5 cuts of its faces together."]}}